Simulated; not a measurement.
{"fragment": "CH2CN(CH2)CH2", "formula": "C4H6N", "face": "NiSi₂(111)", "about": "Part of a network of reactions for the thermal atomic layer deposition of NiSi2 on itself. The slab was cut from the crystal at rev-vdW-DF2's lattice (a = 5.437 Å), and is 10.9 Å thick, with its lowest 50% of atoms held and Si outermost. In rev-vdW-DF2 it had the lowest surface energy of 18 endings of 9 low-index faces that aren't polar, each in its smallest cell, at chemical potentials midway between those of the film's equilibria with its two neighbouring solids. In rev-vdW-DF2's tests of this slab with Cl, CO and an adatom, a finer k-mesh than the energies' moved an energy of adsorption by up to 0.02 eV (2.5%), a wider cell (where the site was the same) by 0.009 eV (1.1%), and more held layers by 0.01 eV (1.2%), where the percentages are of those energies' mean size.", "method": "Plane-wave PAW DFT. rev-vdW-DF2 made the structures and vibrations, from starts that learned potentials proposed, and r²SCAN+rVV10, optB88-vdW and RPBE are single points on those structures. optB88-vdW is close kin to rev-vdW-DF2, so their agreement shows little, and RPBE has no dispersion, so it binds large fragments too weakly. A star marks what is adsorbed. Each fragment is alone in its cell on a clean face, where a film that grows is crowded and rough. Energies are electronic, with no zero-point energy unless they say so. The slab is Ni36Si72, with its lowest 54 atoms held, in a cell of 1.15 nm² by 27.5 Å, with a dipole correction. Its k-mesh is 2×2 shifted for structures and 3×3 shifted for energies, which are extrapolated from a Gaussian smearing of 0.2 eV. Each energy had a search for lower electronic states. rev-vdW-DF2's also tested for a magnet, and the other methods have spin only where it found one. Free molecules and solids were relaxed in rev-vdW-DF2 too, in cells and meshes of their own, and each method has one cutoff for them and the slab. Atoms count as bonded within 1.22 times the sum of their covalent radii plus 0.1 Å, and hollows of different stacking aren't told apart. Wavenumbers are with the slab held still, so by the reduced mass the stretch of a bond to one of its atoms is too low, by up to about half where that atom is much the lighter.", "search": "The learned potential PET-MAD relaxed 112 starts, which were made by docking it at random sites. It then tried 96 changes to the lowest. Another learned potential relaxed 144 more starts. DFT relaxed 5 of the proposed structures.", "known_errors": ["Against 9 binding energies of H, O and small molecules on Ru, Rh and Ir, derived from measurements, the mean absolute error was 0.33 eV (29% of the mean size) in rev-vdW-DF2, 0.49 (43%) in r²SCAN+rVV10, 0.33 (29%) in optB88-vdW and 0.29 (25%) in RPBE. In rev-vdW-DF2, all of them were too strong. RPBE's error is mostly that of NH₃ and two alkanes, which it binds too weakly or not at all. In rev-vdW-DF2, 7 differences between them of over 0.2 eV (0.61 on average) were 25% off, and 100% had the right sign. So rev-vdW-DF2 missed our pass mark (0.2 eV and 25%, with differences under 50% off and 85% right in sign). Trends between faces are barely tested. No measured case had a halogen, a precursor or a large ligand, or was on Mo or a compound.", "A random 75 early fragments were searched again, about three times as hard and from another seed. In rev-vdW-DF2 that found a state over 0.1 eV lower (3% of a mean formation energy) in 6 of them, by at most 0.8 eV. The larger ones among them had had about 50 to 65 starts on PET-MAD, where later ones have 112."], "first_starts_that_became_something_else_on_PET-MAD": {"cyclo[C(CH2)CH2N(CH2)]*": 7, "cyclo[CH2CH2N(CCH2)]*": 3}, "formation_energy_eV": {"reaction": "4 CH4(g) + NH3(g) → CH2CN(CH2)CH2* + 6.5 H2(g)", "rev-vdW-DF2": 4.44, "r²SCAN+rVV10": 4.89, "optB88-vdW": 4.33, "RPBE": 5.98, "range": "1.65 eV, 34% of their mean size (0.56 eV without RPBE)", "signs": "agree"}, "in_rev-vdW-DF2": {"bonded": "C to 1 Si (×3)", "bonds_to_the_slab_Å": {"C4–Si(s)": [1.93], "C6–Si(s)": [2.0], "C9–Si(s)": [2.0]}, "own_bonds_Å": {"C1–C4": 1.34, "C4–N5": 1.44, "N5–C6": 1.44, "N5–C9": 1.44}, "bader_charge_e": -1.46, "bader_charges_e": {"C1": -0.03, "C4": -0.29, "N5": -1.01, "C6": -0.18, "C9": -0.18}, "work_function_eV": {"clean": 4.74, "with_it": 4.1}, "largest_move_of_a_slab_atom_Å": 0.13, "poses_and_their_eV_above_it_on_the_structures_mesh": [["C to 1 Si (×3)", 0.0], ["C to 1 Si (×3)", 0.04], ["C to 1 Si (×3); C to 1 Ni and 1 Si", 0.25], ["C to 1 Ni; C to 1 Ni and 1 Si; C to 1 Si (×2)", 0.37]], "structure_Å": "C1 0.00 0.00 2.89; H2 0.94 0.55 2.77; H3 -0.35 -0.20 3.90; C4 -0.69 -0.41 1.82; N5 -1.92 -1.13 1.98; C6 -3.17 -0.40 1.89; H7 -3.05 0.58 2.37; H8 -3.96 -0.97 2.40; C9 -1.92 -2.57 1.89; H10 -1.01 -2.96 2.37; H11 -2.80 -2.97 2.40; Si(s) -0.09 -0.07 0.02; Si(s) -3.78 -0.07 0.02; Si(s) -1.93 -3.27 0.02"}, "run_times": ["a search for a fragment's poses with the learned potential PET-MAD (119 atoms): 1,476 s on 16 vCPUs (Intel Xeon).", "relaxations with a learned potential, and not DFT (119 atoms): 37 s on one shared H100.", "rev-vdW-DF2 relaxation of a slab, 6 runs (108 to 119 atoms): 33 to 162 s each on 16 vCPUs (AMD EPYC, Intel Xeon).", "rev-vdW-DF2 single point on a slab, with a search for lower electronic states, 3 runs (108 to 119 atoms): 26 to 305 s each on 16 vCPUs (AMD EPYC).", "r²SCAN+rVV10 single point on a slab, with a search for lower electronic states, 2 runs (108 to 119 atoms): 128 to 189 s each on 16 vCPUs (AMD EPYC).", "optB88-vdW single point on a slab, with a search for lower electronic states, 2 runs (108 to 119 atoms): 44 to 47 s each on 16 vCPUs (AMD EPYC).", "RPBE single point on a slab, with a search for lower electronic states, 2 runs (108 to 119 atoms): 45 to 166 s each on 16 vCPUs (AMD EPYC, Intel Xeon).", "rev-vdW-DF2 force constants of an adsorbate by finite differences in the DFT code, 2 runs (119 atoms): 447 to 1,540 s each on 16 vCPUs (AMD EPYC, Intel Xeon)."]}